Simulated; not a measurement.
{"formula": "HfTiAuIn", "space_group": "P4mm", "property": "magnetic ground state among collinear orders", "method": {"name": "r²SCAN", "program": "dft", "known_error": "On metals with no moment on V to Ni or in an f shell in our tests, it told rightly whether a magnet has a net moment or is an antiferromagnet in 4 of 7, gave moments to 7 of 18 that have no magnetic order, and made weak magnets' moments several times too large. Its competing phases and elements may have used any of our builds. Put on one zero, their energies agreed within 0.13 meV per atom in nine of ten, but about one magnetic run in fifty ended in another state."}, "notes": ["The moments are spins alone, and a site's is that within a sphere whose radius is about 0.4 of its atom's shortest bond.", "The values with spin–orbit coupling rest on a further run, with no atom moved and the spins started along c. All the others leave it out.", "The polarisation is averaged over about 0.1 eV.", "r²SCAN can give a metal moments that are too large, or that the real one lacks, and can choose the wrong order."], "caution": "Some of these results are doubtful; see the notes after them.", "structure": {"cell": {"a": 3.037, "c": 8.303}, "sites": [["Hf", "1a", 0, 0, 0], ["Ti", "1a", 0, 0, 0.4687], ["Au", "1b", 0.5, 0.5, 0.2442], ["In", "1b", 0.5, 0.5, 0.7258]], "relaxed_in": "r²SCAN", "starting_structure": "a calculated one from the Alexandria database"}, "values": {"magnetic_order": "ferromagnetic", "kind_of_order_is_decided_in_this_method": false, "net_moment_μB_per_formula_unit": 0.91, "magnetisation_T": 0.14, "site_moments_μB": {"Hf": -0.04, "Ti": 0.8}, "spin_polarisation_at_fermi_level_percent": 31, "with_spin_orbit": {"sizes_of_spin_moments_μB": {"Ti": 0.79}, "net_spin_moment_μB_per_formula_unit": 0.91}, "without_it_on_the_same_k_points": {"sizes_of_spin_moments_μB": {"Ti": 0.8}, "net_spin_moment_μB_per_formula_unit": 0.92}, "list_of_orders": [{"order": "parallel spins", "energy_meV_per_magnetic_atom": 0}, {"order": "spins opposed in none of the Ti–Ti pairs at 3.04 Å, none at 4.30 Å and all at 8.28 Å", "energy_meV_per_magnetic_atom": 5.4}, {"order": "spins opposed in 1/4 of the Ti–Ti pairs at 3.04 Å, half at 4.30 Å and none at 8.28 Å", "energy_meV_per_magnetic_atom": 11.3}, {"order": "spins opposed in half of the Ti–Ti pairs at 3.04 Å, half at 4.30 Å and none at 8.28 Å", "energy_meV_per_magnetic_atom": 34}, {"order": "spins opposed in all of the Ti–Ti pairs at 3.04 Å, none at 4.30 Å and all at 8.28 Å (0.5 μB on Ti)", "energy_meV_per_magnetic_atom": 68}]}, "ground_state": {"method": "r²SCAN", "program": "dft", "energy_above_hull_meV_per_atom": 84}, "notes_on_the_results": {"notes": ["By their coarse meshes of k-points, the list's energies can be several meV off.", "The magnetic order is undecided, since the lowest states are too close to rank with confidence. One of them has opposed spins and no net moment, and the values are for another.", "This is the lowest state found from nine collinear starts. The list's distances and energies, per Ti, are from rougher runs with fewer k-points, on the structure relaxed from parallel spins. With the two compared states relaxed and with the full k-points, the best other state lies within 0.1 meV per Ti of it. The list leaves out further states, from +36 up."]}}